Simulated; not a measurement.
{"formula": "Y2Pt3Zn", "space_group": "Fmmm", "property": "electric field gradients and quadrupole couplings", "method": {"name": "r²SCAN", "program": "dft", "known_error": "These runs use's own PAW data, which differ from the ground state's."}, "notes": ["The gradients are for atoms at rest. Vzz is the tensor's principal value of largest size. A coupling is the size of eQVzz/h, for the isotope's tabulated quadrupole moment Q (Stone, IAEA, INDC(NDS)-0833, 2021). A site's number counts its element's sites in the structure's order.", "Spin–orbit coupling is left out, which can move the gradients at and beside Pt. In our tests it moved some heavy elements' by next to nothing, and Bi's in Bi₂Se₃ by over half."], "caution": "Some of these results are doubtful; see the notes after them.", "structure": {"cell": {"a": 7.177, "b": 8.528, "c": 15.791}, "sites": [["Y", "8f", 0.25, 0.25, 0.25], ["Y", "8g", 0.2493, 0, 0], ["Pt", "8i", 0, 0, 0.1786], ["Pt", "16m", 0, 0.2553, 0.0835], ["Zn", "8i", 0, 0, 0.3347]], "relaxed_in": "r²SCAN", "starting_structure": "a guess, made by putting other elements into a known structure and scaling its cell"}, "values": {"sites": {"Y1": {"Vzz_1e21_V_per_m2": -3.15, "asymmetry": 0.3}, "Y2": {"Vzz_1e21_V_per_m2": 4.55, "asymmetry": 0.01}, "Pt1": {"Vzz_1e21_V_per_m2": 28.5, "asymmetry": 0.33, "Vzz_axis": "along a"}, "Pt2": {"Vzz_1e21_V_per_m2": 21.3, "asymmetry": 0.84, "Vzz_axis": "along a"}, "Zn": {"Vzz_1e21_V_per_m2": 11.3, "asymmetry": 0.3, "isotope": "67Zn", "quadrupole_coupling_size_MHz": 33.3, "highest_NQR_line_MHz": 9.83}}}, "ground_state": {"method": "r²SCAN", "program": "dft", "energy_above_hull_meV_per_atom": 120, "magnetic_order": "none"}, "notes_on_the_results": {"notes": ["By Löwdin's projections in the DFT code, Pt1's d orbitals hold 9.14 electrons, and dxy + dx²−y² − (dxz + dyz)/2 − dz² is −0.07, with z along the axis of Vzz; Pt2's d orbitals hold 9.15 electrons, and dxy + dx²−y² − (dxz + dyz)/2 − dz² is −0.09, with z along the axis of Vzz. These counts move charge from anions to cations, so they compare only between sites with like neighbours, and to about 0.03 electron. A positive imbalance makes Vzz more positive, but uneven p orbitals, which aren't counted, often outweigh it.", "The gradient at Pt1 and Pt2 is what is left of large parts that cancel.", "At Y1, Y2 and Zn, a coarser mesh of k-points may change the gradient by up to a quarter, or by 0.04 × 10²¹ V/m² where it is small.", "We haven't compared a gradient at Pt1 and Pt2 with measurement, so the known error doesn't cover it.", "Where the asymmetry is near 1, Vzz's sign and axis say little.", "The remaining notes are on the crystal's structure and ground state.", "Another structure of this formula, one from Alexandria in space group P6_3/mmc, lies 82 meV per atom below the crystal."]}, "run_times": {"this_property": ["r²SCAN single point with electric field gradients (12 atoms, 768 k-points): 40 s on 4 vCPUs (Intel Xeon).", "r²SCAN single point with electric field gradients on a coarser k-mesh as a check (12 atoms, 384 k-points): 38 s on 4 vCPUs (Intel Xeon).", "r²SCAN single point (12 atoms, 384 k-points): 18 s on 16 vCPUs (Intel Xeon).", "Together these used 10 vCPU-minutes."]}}